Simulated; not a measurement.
{"formula": "RuPdAs6", "space_group": "C2/m", "property": "electric field gradients and quadrupole couplings", "method": {"name": "r²SCAN", "program": "dft", "known_error": "In our tests on 74 crystals, 83 quadrupole couplings of various elements lay typically 10% from the measured ones, and within 25% four times in five, though small ones can be far off."}, "notes": ["The gradients are for atoms at rest. Vzz is the tensor's principal value of largest size. A coupling is the size of eQVzz/h, for the isotope's tabulated quadrupole moment Q (Stone, IAEA, INDC(NDS)-0833, 2021). A site's number counts its element's sites in the structure's order."], "caution": "Some of these results are doubtful; see the notes after them.", "structure": {"cell": {"a": 12.101, "b": 8.556, "c": 8.555, "beta": 135.06}, "sites": [["Ru", "4e", 0.25, 0.25, 0], ["Pd", "4f", 0.25, 0.25, 0.5], ["As", "4i", 0.1441, 0, 0.5002], ["As", "4i", 0.1463, 0, 0.8044], ["As", "8j", 0.0051, 0.3495, 0.86], ["As", "8j", 0.1505, 0.3546, 0.6555]], "relaxed_in": "r²SCAN", "starting_structure": "a guess, made by putting other elements into another crystal's structure, and relaxing or resizing it with learned potentials"}, "values": {"sites": {"Ru": {"Vzz_1e21_V_per_m2": -1.29, "asymmetry": 0.92, "isotope": "101Ru", "quadrupole_coupling_size_MHz": 14.3, "highest_NQR_line_MHz": 3.84}, "Pd": {"Vzz_1e21_V_per_m2": null}, "As1": {"Vzz_1e21_V_per_m2": -4.09, "asymmetry": 0.53, "Vzz_axis": "along b", "isotope": "75As", "quadrupole_coupling_size_MHz": 30.8, "highest_NQR_line_MHz": 16.1}, "As2": {"Vzz_1e21_V_per_m2": -21.8, "asymmetry": 0.59, "Vzz_axis": "along b", "isotope": "75As", "quadrupole_coupling_size_MHz": 164, "highest_NQR_line_MHz": 86.5}, "As3": {"Vzz_1e21_V_per_m2": -14.7, "asymmetry": 0.45, "Vzz_axis": "at 12° to its shortest bond (to Ru)", "isotope": "75As", "quadrupole_coupling_size_MHz": 111, "highest_NQR_line_MHz": 57.1}, "As4": {"Vzz_1e21_V_per_m2": -15.2, "asymmetry": 0.39, "Vzz_axis": "towards a neighbouring Ru", "isotope": "75As", "quadrupole_coupling_size_MHz": 114, "highest_NQR_line_MHz": 58.6}}}, "ground_state": {"method": "r²SCAN", "program": "dft", "energy_above_hull_meV_per_atom": 0, "magnetic_order": "none"}, "notes_on_the_results": {"notes": ["In 10²¹ V/m², Vzz comes out as −1.96 (asymmetry 0.71) at Pd. That isn't given as a value, since it's what is left of large parts that cancel, on which our codes have disagreed.", "By Löwdin's projections, As2's p orbital along the axis of Vzz holds 1.29 electrons, and the two across it 1.01 each on average; As3's p orbital along the axis of Vzz holds 1.24 electrons, and the two across it 1.04 each on average; As4's p orbital along the axis of Vzz holds 1.24 electrons, and the two across it 1.04 each on average. These counts move charge from anions to cations, so they compare only between sites with like neighbours, and to about 0.03 electron. In our tests such counts followed large changes of a gradient, but not always those of about 10%.", "At Ru, a coarser mesh of k-points may change the gradient by up to a quarter, or by 0.04 × 10²¹ V/m² where it is small.", "Where the asymmetry is near 1, Vzz's sign and axis say little.", "The remaining notes are on the crystal's structure and ground state.", "The ground state's bands, in r²SCAN, touch or overlap only slightly, and that functional can close a real gap."]}, "run_times": {"this_property": ["r²SCAN single point with electric field gradients, 2 runs (16 atoms): 16 s (256 k-points) and 42 s (648 k-points) on 16 vCPUs.", "r²SCAN single point (16 atoms, 256 k-points): 28 s on 16 vCPUs (AMD EPYC).", "Together these used 23 vCPU-minutes."]}}